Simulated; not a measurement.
{"what": "The passage of one In atom through monolayer GaSe with one Se vacancy in the upper face.", "series": ["Metals through monolayer GaSe with one Se vacancy in the upper face (the metal changes)", "In through openings in monolayer GaSe (the opening changes)", "In through sheets with one chalcogen vacancy in the upper face (the sheet changes)"], "method": "Plane-wave PAW DFT in our DFT code, with a smooth cutoff about 450 eV, Gaussian smearing of 0.01 eV, a dipole correction and a search for lower electronic states at each minimum and top. Structures, and every value that names no other method, are from r²SCAN+rVV10 on Γ alone, at its own lattice constant. The values of HSE06+rVV10, rev-vdW-DF2, RPBE are single points at those structures, and not their own minima or saddles. HSE06's rVV10 has our DFT code's own fitted damping. RPBE has no dispersion. Each value under energies includes the change that r²SCAN+rVV10 gave on a Γ-centred 3×3 k-mesh. The periodic cell is neutral, with one guest, and the sheet free-standing, with no substrate, metal film or field. Energies are static, with no zero-point or thermal terms, and with collinear spin and no spin–orbit coupling.", "search": "The learned potential PET-MAD-S 1.6 proposed the structures: it dropped the atom on up to ten spots of each face (or of one, where they're alike) and put it at 16 random places in the sheet, all within 2.8 Å of the defect's middle, and relaxed 12 ways through, of which 3 had their minima relaxed in DFT. The minima and tops given here were then relaxed in r²SCAN+rVV10, with every atom free and the cell fixed, the tops by a climbing elastic band. The atom was also dropped into the widest channel in r²SCAN+rVV10 itself. The path is the lowest over all those hops, which may be joined through copies by symmetry. Hops that looked far lower than the highest weren't climbed. No path was tried on which the atom stays behind in place of one of the sheet's, so a lower route may exist. The landings and the path were chosen on the coarser k-mesh. In choosing the deepest minimum, one more within 0.15 eV of the lowest was also compared on the finer one.", "lab_check": "The barriers are unchecked, as we found no measured one for a metal's passage through a known opening. Against related measurements, mostly on supported sheets or bulk crystals, r²SCAN+rVV10 missed two of our marks. Taking a top under the free atom's energy plus 0.3 eV as passable, it gave 4 of 5 reported outcomes (3 of them inferred with DFT's help), but not the only one that was blocked, Au at bilayer silica. For K on graphene it gave a binding 46% (0.46 eV) stronger, and a height just over 7% lower, than those on graphite, against marks of 25% and 7%. It met our marks on 6 bond lengths in graphene's holes (1.2% off on average; 4 are EXAFS fits of N-doped carbon powders) and on adatoms' sites and magnetism (5 of 6 right, but not Co's site).", "known_errors": "The search can miss a lower path or minimum. A second one, with other random starts and twice the effort, moved 5 of 58 random cases' barriers by over 0.1 eV: one down by 0.4 eV (53%), and four up by 8 to 14%. Another learned potential led DFT to a barrier over 0.1 eV lower in 2 of 27 (by 4 to 5%), and to such a deeper minimum in 1 of 28 (by 7% of its binding). Cells about twice as large moved 10 barriers by 0.05 eV on average (1.5% of their mean, but 45% of the smallest), and their binding energies by up to 7%, though the cases that depend most on the k-mesh weren't among them. In 4 cases VASP, on the same structures, differed by up to 0.02 eV in the barrier (at most 8%) and up to 0.13 eV in the binding energy (29% of that one).", "definitions": "A minimum counts if the guest has pulled none of the sheet's atoms from its place and lies within 3.6 Å of the defect's axis, or else only where no other was found. A landing is the lowest such one that an atom dropped from that side relaxed into, which can lie within the sheet, or at which the proposed paths stopped at over 2.9 Å from the middle on that side, if the way from there has the same top. A barrier is the path's top over that landing, so it leaves out the energy to get away again afterwards. The binding energy is the free atom's and the empty sheet's, less that of the deepest minimum that counts, which needn't lie on the path. A height is over the sheet's middle plane, as that lies about the atom. The solid metal is tetragonal In. An atom is out of its place if it has lost over half of its bonds or, except at a landing, if the guest has taken its site. Such exchanges weren't searched for, and can lie much deeper.", "empty_sheet": {"cell": "Ga32Se31", "unstrained_lattice_constant_A": 3.751, "faces_are_alike": false, "widest_straight_channel_radius_to_the_nuclei_A": 2.03, "cell_moment_muB": {"r²SCAN+rVV10": 0.0, "HSE06+rVV10": 0.0, "rev-vdW-DF2": 0.0, "RPBE": 0.0}, "highest_filled_and_lowest_empty_level_from_the_upper_vacuum_eV": {"r²SCAN+rVV10": [-5.81, -3.96], "HSE06+rVV10": [-6.02, -3.8]}, "about": "This is the lowest form that was found from starts near the plain cut. One whose atoms have hopped to other sites could be lower.", "largest_move_as_the_opening_relaxed_A": 0.32}, "free_atom_moment_muB": {"r²SCAN+rVV10": 1.0, "HSE06+rVV10": 1.0, "rev-vdW-DF2": 1.0, "RPBE": 1.0}, "energies": {"barrier_from_above_eV": {"r²SCAN+rVV10": 1.8, "HSE06+rVV10": 1.77, "rev-vdW-DF2": 2.18, "RPBE": 2.51}, "barrier_from_below_eV": {"r²SCAN+rVV10": 1.55, "HSE06+rVV10": 1.52, "rev-vdW-DF2": 2.05, "RPBE": 2.42}, "binding_energy_eV": {"r²SCAN+rVV10": 2.05, "HSE06+rVV10": 2.07, "rev-vdW-DF2": 1.87, "RPBE": 1.31}, "top_over_the_free_atom_eV": {"r²SCAN+rVV10": -0.25, "HSE06+rVV10": -0.3, "rev-vdW-DF2": 0.31, "RPBE": 1.21}, "deepest_minimum_over_the_solid_metal_eV": {"r²SCAN+rVV10": 0.6}, "top_over_the_solid_metal_eV": {"r²SCAN+rVV10": 2.4}, "deepest_minimum_over_an_adatom_on_the_perfect_sheet_eV": {"r²SCAN+rVV10": -1.25, "HSE06+rVV10": -1.23, "rev-vdW-DF2": -0.92, "RPBE": -0.87}, "top_over_an_adatom_on_the_perfect_sheet_eV": {"r²SCAN+rVV10": 0.55, "HSE06+rVV10": 0.54, "rev-vdW-DF2": 1.25, "RPBE": 1.64}}, "agreement": {"barrier_from_above": "The 4 functionals span 0.74 eV (41% of r²SCAN+rVV10's value), and agree on the sign.", "binding_energy": "The 4 functionals span 0.76 eV (37% of r²SCAN+rVV10's value), and agree on the sign.", "top_over_the_free_atom": "The 4 functionals span 1.51 eV (604% of r²SCAN+rVV10's value), and differ in sign."}, "rates": {"about": "log₁₀ of the passages a second of an atom at the upper landing, by Arrhenius's law with an assumed, and not calculated, attempt frequency of 10¹³ per second. It leaves out getting away on the far side, and the atom's leaving by easier ways.", "at_100_C": {"r²SCAN+rVV10": -11.3, "HSE06+rVV10": -10.9, "rev-vdW-DF2": -16.4, "RPBE": -20.9, "spread_in_decades": 10.0}, "at_400_C": {"r²SCAN+rVV10": -0.5, "HSE06+rVV10": -0.3, "rev-vdW-DF2": -3.3, "RPBE": -5.8, "spread_in_decades": 5.5}}, "landing_from_above": {"height_A": 3.71, "nearest_neighbours_A": {"Ga": [3.01, 3.19, 3.2]}, "guest_hirshfeld_moment_muB": 0.19, "guest_bader_charge_e": 0.41, "largest_move_of_a_sheet_atom_A": 0.27, "cell_moment_muB": {"r²SCAN+rVV10": 1.0, "HSE06+rVV10": 1.0, "rev-vdW-DF2": 1.0, "RPBE": 1.0}, "highest_filled_and_lowest_empty_level_from_the_upper_vacuum_eV": {"r²SCAN+rVV10": [-4.9, -4.21], "HSE06+rVV10": [-5.04, -4.11]}}, "landing_from_below": {"height_A": -4.58, "nearest_neighbours_A": {"Se": [3.03, 3.06, 3.06]}, "guest_hirshfeld_moment_muB": 0.0, "guest_bader_charge_e": 0.66, "largest_move_of_a_sheet_atom_A": 0.57, "cell_moment_muB": {"r²SCAN+rVV10": 1.0, "HSE06+rVV10": 1.0, "rev-vdW-DF2": 1.0, "RPBE": 1.0}, "highest_filled_and_lowest_empty_level_from_the_upper_vacuum_eV": {"r²SCAN+rVV10": [-4.96, -4.41], "HSE06+rVV10": [-5.11, -4.31]}}, "top_of_the_path": {"height_A": -0.42, "nearest_neighbours_A": {"Se": [2.55], "Ga": [2.66, 2.69]}, "guest_hirshfeld_moment_muB": 0.04, "guest_bader_charge_e": 0.8, "sheet_bonds_opened": ["Ga–Se from 2.46 to 3.69 Å", "Ga–Se from 2.50 to 4.04 Å", "Ga–Se from 2.50 to 3.72 Å", "Ga–Se from 2.46 to 4.87 Å"], "sheet_bonds_made": ["Ga–Ga from 3.21 to 2.46 Å", "Ga–Ga from 3.21 to 2.47 Å", "Ga–Se from 4.18 to 2.44 Å", "Ga–Ga from 4.51 to 2.64 Å"], "largest_move_of_a_sheet_atom_A": 2.38, "cell_moment_muB": {"r²SCAN+rVV10": 1.0, "HSE06+rVV10": 1.0, "rev-vdW-DF2": 1.0, "RPBE": 1.0}, "highest_filled_and_lowest_empty_level_from_the_upper_vacuum_eV": {"r²SCAN+rVV10": [-4.92, -4.44], "HSE06+rVV10": [-5.08, -4.37]}, "energy_of_bending_the_sheet_alone_eV": 3.75}, "path": {"about": "From above to below, in r²SCAN+rVV10, without the finer mesh. Energies count from the landing from above, and the images' include the smearing's entropy.", "steps": [{"minimum_eV": 0.0, "height_A": 3.71, "nearest_neighbours_A": {"Ga": [3.01, 3.19, 3.2]}}, {"hop": "climbed", "top_eV": 1.53, "images_height_A": [3.71, 3.99, 3.03, 2.43, 3.84, 3.99, 2.23, 1.26, 1.25], "images_eV": [0.0, 0.11, 1.19, 1.53, 0.2, 0.19, 0.56, 0.23, 0.23], "images_cell_moment_muB": [1.0, 1.0, 1.0, 1.0, 1.0, 1.0, 1.0, 1.0, 1.0], "its_dips_relaxed": [{"minimum_eV": 0.13, "height_A": 4.08, "nearest_neighbours_A": {"Se": [2.91], "Ga": [3.0]}}]}, {"minimum_eV": 0.23, "height_A": 1.25, "nearest_neighbours_A": {"Ga": [2.6, 2.62], "Se": [2.6, 2.6]}}, {"hop": "climbed", "top_eV": 1.83, "images_height_A": [1.25, 1.31, 1.06, 0.57, 0.1, -0.42, -0.99, -1.23, -1.08], "images_eV": [0.23, 0.35, 1.43, 1.61, 1.6, 1.83, 1.57, 1.19, 0.96], "images_cell_moment_muB": [1.0, 1.0, 1.0, 1.0, 1.0, 1.0, 1.0, 1.0, 1.0]}, {"minimum_eV": 0.96, "height_A": -1.08, "nearest_neighbours_A": {"Se": [2.65, 2.65, 2.65], "Ga": [2.82, 2.83]}}, {"hop": "climbed", "top_eV": 1.25, "images_height_A": [-1.08, -1.23, -1.3, -1.26, -1.21], "images_eV": [0.96, 1.1, 1.25, 0.53, 0.09], "images_cell_moment_muB": [1.0, 1.0, 1.0, 1.0, 1.0]}, {"minimum_eV": 0.09, "height_A": -1.21, "nearest_neighbours_A": {"Se": [2.6, 2.62, 2.62], "Ga": [2.62]}}, {"hop": "climbed", "top_eV": 1.6, "images_height_A": [-1.21, -1.36, -2.46, -3.55, -4.06, -3.98, -3.98], "images_eV": [0.09, 0.23, 1.6, 1.12, 0.63, 0.47, 0.47], "images_cell_moment_muB": [1.0, 1.0, 1.0, 1.0, 1.0, 1.0, 1.0]}, {"minimum_eV": 0.47, "height_A": -3.98, "nearest_neighbours_A": {"Se": [2.93, 2.93, 3.04]}}, {"hop": "not climbed, as it looked far lower than the highest"}, {"minimum_eV": 0.28, "height_A": -4.53, "nearest_neighbours_A": {"Se": [3.01, 3.03, 3.08]}}, {"hop": "climbed", "top_eV": 0.33, "images_height_A": [-4.53, -4.62, -4.63, -4.61, -4.58], "images_eV": [0.28, 0.33, 0.31, 0.25, 0.22], "images_cell_moment_muB": [1.0, 1.0, 1.0, 1.0, 1.0]}, {"minimum_eV": 0.22, "height_A": -4.58, "nearest_neighbours_A": {"Se": [3.03, 3.06, 3.06]}}], "crosses_this_far_from_the_axis_A": 2.7, "higher_paths_tops_eV": [1.86, 2.02]}, "structures": {"about": "Cartesian positions in Å, from r²SCAN+rVV10, of the guest and of 24 of the sheet's atoms about its way.", "cell": [[15.003, 0.0, 0.0], [-7.501, 12.993, 0.0], [0.0, 0.0, 19.0]], "empty": ["Ga -1.61 0.93 1.16", "Ga -1.81 1.04 -1.29", "Se 0.00 0.00 -2.59", "Se -1.82 3.13 2.33", "Se -1.87 3.25 -2.37", "Ga 0.00 -1.85 1.16", "Ga 0.00 -2.09 -1.29", "Se 1.80 -3.14 2.33", "Se 1.88 -3.25 -2.37", "Ga 1.61 0.93 1.16", "Ga 1.81 1.04 -1.29", "Se 3.62 0.01 2.33", "Se 3.75 -0.01 -2.37", "Ga 0.00 4.33 1.22", "Ga 0.00 4.34 -1.21", "Se 1.82 3.13 2.33", "Se 1.87 3.25 -2.37", "Ga 3.75 -2.16 1.22", "Ga 3.76 -2.17 -1.21", "Ga 3.73 4.29 1.24", "Ga 3.75 4.32 -1.19", "Se -3.62 0.01 2.33", "Se -3.75 -0.01 -2.37", "Se -1.80 -3.14 2.33"], "landing_from_above": ["In 0.26 0.16 3.62", "Ga -1.67 0.67 1.13", "Ga -1.83 1.02 -1.29", "Se 0.04 0.02 -2.54", "Se -1.75 2.97 2.30", "Se -1.86 3.23 -2.36", "Ga -0.25 -1.78 1.13", "Ga -0.03 -2.09 -1.29", "Se 1.70 -3.00 2.30", "Se 1.87 -3.23 -2.36", "Ga 1.81 1.05 1.20", "Ga 1.87 1.08 -1.26", "Se 3.77 0.04 2.35", "Se 3.78 0.01 -2.39", "Ga 0.02 4.28 1.22", "Ga 0.02 4.32 -1.21", "Se 1.93 3.25 2.35", "Se 1.90 3.27 -2.38", "Ga 3.71 -2.12 1.21", "Ga 3.75 -2.15 -1.21", "Ga 3.80 4.35 1.21", "Ga 3.77 4.34 -1.21", "Se -3.72 -0.05 2.36", "Se -3.77 -0.03 -2.40", "Se -1.90 -3.20 2.36"], "landing_from_below": ["In 1.97 1.14 -4.48", "Ga -1.55 1.16 1.19", "Ga -1.88 1.12 -1.27", "Se -0.04 -0.02 -2.53", "Se -1.89 3.29 2.39", "Se -1.88 3.29 -2.44", "Ga 0.22 -1.93 1.18", "Ga 0.03 -2.20 -1.28", "Se 1.90 -3.28 2.38", "Se 1.92 -3.28 -2.45", "Ga 1.13 0.66 1.33", "Ga 1.72 0.99 -1.02", "Se 3.56 -0.01 2.33", "Se 3.69 0.00 -2.22", "Ga 0.01 4.35 1.27", "Ga -0.07 4.38 -1.17", "Se 1.78 3.10 2.33", "Se 1.85 3.19 -2.22", "Ga 3.77 -2.17 1.26", "Ga 3.75 -2.25 -1.18", "Ga 3.68 4.26 1.29", "Ga 3.78 4.33 -1.14", "Se -3.55 0.07 2.28", "Se -3.77 0.01 -2.42", "Se -1.72 -3.12 2.28"], "top_of_the_path": ["In 1.45 1.84 -0.46", "Ga -2.05 1.35 0.98", "Ga -2.11 1.19 -1.43", "Se -0.11 0.03 -2.17", "Se -1.85 3.35 2.33", "Se -1.89 3.37 -2.57", "Ga 0.13 -2.36 1.15", "Ga -0.02 -2.26 -1.28", "Se 1.93 -3.33 2.50", "Se 1.95 -3.21 -2.42", "Ga 0.07 0.10 1.06", "Ga 2.44 -0.45 0.45", "Se 3.89 -0.10 2.37", "Se 3.62 0.09 -1.80", "Ga 0.00 4.45 1.12", "Ga -0.10 4.54 -1.34", "Se 1.88 3.21 2.00", "Se 1.87 3.47 -2.39", "Ga 3.93 -2.42 1.39", "Ga 3.79 -2.30 -1.09", "Ga 3.80 4.42 1.18", "Ga 3.82 4.48 -1.25", "Se -3.65 0.07 2.32", "Se -3.90 0.01 -2.58", "Se -1.83 -3.21 2.38"]}, "run_times": ["relaxation with r²SCAN+rVV10 in our DFT code (4 atoms): 10 s on 8 vCPUs (AMD EPYC).", "starting structures, relaxed by the learned potential PET-MAD-S 1.6 (63 atoms): 33 s on 4 vCPUs (AMD EPYC).", "r²SCAN+rVV10 relaxations in our DFT code, with searches for lower electronic states, 30 runs (63 to 64 atoms): 45 to 641 s each on 16 vCPUs (AMD EPYC, Intel Xeon).", "a search for resting places and paths, by the learned potential PET-MAD-S 1.6 (64 atoms): 1,551 s on 8 vCPUs (AMD EPYC).", "r²SCAN+rVV10 climbing elastic band in our DFT code, with a search for lower electronic states at its top, 12 runs (64 atoms): 1,047 to 3,329 s each on 16 vCPUs (Intel Xeon).", "single points in our DFT code, with searches for lower electronic states, by r²SCAN+rVV10, rev-vdW-DF2, RPBE, 6 runs (1 to 64 atoms): 216 to 846 s each on 16 vCPUs (AMD EPYC, AMD EPYC 9755, Intel Xeon).", "HSE06+rVV10 single point in our DFT code, started from r²SCAN+rVV10's, with searches for lower electronic states, 4 runs (1 to 64 atoms): 26 to 34 s each on one H100.", "single points in our DFT code, with searches for lower electronic states, by r²SCAN+rVV10 (63 atoms): 182 s on 16 vCPUs (Intel Xeon).", "HSE06+rVV10 single point in our DFT code, started from r²SCAN+rVV10's, with searches for lower electronic states (63 atoms): 31 s on one H200.", "r²SCAN+rVV10 relaxation of the solid metal in our DFT code (1 atoms): 17 s on 8 vCPUs (AMD EPYC)."]}